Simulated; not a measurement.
{"formula": "MgPtSe2", "space_group": "Immm", "property": "orbital make-up of the electronic states", "method": {"name": "r²SCAN+rVV10, with Löwdin's projections of the states", "program": "our DFT code", "known_error": "In our tests on 61 crystals, our DFT code and VASP agreed within 0.05 eV on a centre and 1 point on a share nine times in ten, but another choice of orbitals often changes a share by 10 to 60% of itself, and typically moves a centre by 0.1 eV, or by 0.3 for an early metal's d and 0.7 for a metal's p."}, "notes": ["Our DFT code projects the states on free atoms' orbitals, made orthogonal by Löwdin's method, and our own script averages over energy, so counts and shares are approximate.", "A shell's centre is the mean energy of the middle 80% of its filled states, over all its element's atoms, and its marks are the means around their 10% and 90% points. Its count includes its share of the bonds, so a formally empty shell has one too.", "Energies are from the Fermi level, and states are counted down to −12 eV, or −17 for Se 4p. A shell may have gaps between its marks, so its centre is a mean and needn't be a level. Weight in a distant band can pull a mark far out, and the centre too.", "Densities of states are of both spins, and are converged to about 5%, except beside narrow peaks and in dips. Those at the Fermi level are averaged over about 0.1 eV, so beside a steep edge they take in its tail.", "These states are calculated without spin–orbit coupling, which would split Pt 5d and Se 4p."], "caution": "Some of these results are doubtful; see the notes after them.", "structure": {"cell": {"a": 3.737, "b": 4.222, "c": 11.44}, "sites": [["Mg", "2a", 0, 0, 0], ["Pt", "2c", 0.5, 0.5, 0], ["Se", "4j", 0.5, 0, 0.3541]], "relaxed_in": "r²SCAN+rVV10", "starting_structure": "a calculated one from the Alexandria database"}, "values": {"filled_shells": {"Pt 5d": {"electrons_per_atom": 8.8, "centre_eV": -3.62, "lower_mark_eV": -5.5, "upper_mark_eV": -1.6}, "Se 4p": {"electrons_per_atom": 4.6, "centre_eV": -3.19, "lower_mark_eV": -5.8, "upper_mark_eV": -1.0}}, "states_at_the_fermi_level_per_eV_per_atom": 0.055, "mean_states_per_eV_per_atom_in_ranges_from_the_fermi_level": {"−1.5 to 0 eV": 0.47, "−0.3 to 0 eV": 0.083, "0 to 0.3 eV": 0.04, "0 to 1.5 eV": 0.15}, "shares_at_the_fermi_level_percent": {"Se 4p": 39, "Pt 5d": 16, "the rest": 44}, "states_at_the_fermi_level_per_eV_per_atom_of_its_element": {"Pt 5d": 0.036, "Se 4p": 0.044}}, "ground_state": {"method": "r²SCAN+rVV10", "program": "our DFT code", "energy_above_hull_meV_per_atom": 168, "magnetic_order": "none"}, "notes_on_the_results": {"notes": ["Within 1.5 eV of the Fermi level the density of states, per eV and atom and averaged over about 0.1 eV, is highest (0.94) at the lower end of that range. Within 1.5 eV of the Fermi level it is lowest (0.038) at +0.15 eV.", "The rest of the states lies in shells that aren't named, such as most elements' outer s, or in no orbital, as between the atoms. At the Fermi level it is so large that the named shells are a poor description. Most metals' empty p shells aren't projected on, so their neighbours' counts and shares take in part of that weight.", "The remaining notes are on the crystal's structure and ground state.", "The ground state's bands, in r²SCAN+rVV10, touch or overlap only slightly, and that functional can close a real gap."]}, "run_times": {"this_property": ["Our DFT code, r²SCAN+rVV10 single point with density of states (4 atoms, 10×10×10 k-mesh, 19×19×19 k-mesh for the density of states): 16 s on 16 vCPUs (AMD EPYC)."]}}